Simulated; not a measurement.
{"formula": "Na2TlReCl8", "space_group": "P2/m", "property": "relaxed structure and formation energy", "method": {"name": "r²SCAN+rVV10", "program": "our DFT code"}, "notes": ["A learned potential took the relaxation's first steps, and DFT finished it. No distortion of lower symmetry was looked for, except any that an order of spins or orbitals brings, so the crystal may be unstable against one.", "The values with spin–orbit coupling rest on a further run, with no atom moved and the spins started along c. All the others leave it out. In our tests on six compounds, our DFT code and VASP differed by 0.01 eV per atom on average in the coupling's effect on the formation energy.", "The hull is built from a list of measured and predicted phases of these elements, in the same method. Most of those were relaxed by a learned potential and then loosely by DFT, which in a few left the potential's cell as it was.", "In our tests the cohesive energies of 22 transition metals missed by 0.4 eV per atom on average, and a compound carries its elements' errors in proportion.", "Without spin–orbit coupling, which lowers free atoms of Tl, Pb, Bi and Po, the cohesive energy is too high.", "A label such as Cl1 counts that element's sites, in the structure's order.", "The formation energy is relative to bcc Na, hcp Tl, hcp Re and Cl₂ molecules.", "Our list of phases has no other structure of this formula, so none was compared.", "Its gap is called direct or indirect in the zone of the magnetic cell, which is twice as large as the crystal's primitive cell and folds its bands.", "Without a U, the gap in r²SCAN+rVV10 of a compound with moments on an open d shell can be several times too narrow.", "The magnetic orders were compared without spin–orbit coupling, which is strong on Re, and can change which is lowest.", "r²SCAN+rVV10 can choose the wrong magnetic order, or give one to a crystal that really has none."], "structure": {"cell": {"a": 5.905, "b": 8.301, "c": 6.285, "beta": 91.76}, "sites": [["Na", "2i", 0, 0.26, 0], ["Tl", "1g", 0.5, 0, 0.5], ["Re", "1h", 0.5, 0.5, 0.5], ["Cl", "2m", 0.2062, 0, 0.1708], ["Cl", "2n", 0.268, 0.5, 0.1866], ["Cl", "4o", 0.2745, 0.2964, 0.6445]], "relaxed_in": "r²SCAN+rVV10", "before_relaxation": {"source": "a calculated one from the Alexandria database", "space_group": "P2/m", "cell": {"a": 6.165, "b": 8.503, "c": 6.503, "beta": 93.51}, "sites": [["Na", "2i", 0, 0.2569, 0], ["Tl", "1g", 0.5, 0, 0.5], ["Re", "1h", 0.5, 0.5, 0.5], ["Cl", "2m", 0.1981, 0, 0.1746], ["Cl", "2n", 0.2594, 0.5, 0.1984], ["Cl", "4o", 0.2912, 0.3012, 0.6449]]}}, "values": {"formation_energy_eV_per_atom": -1.318, "energy_above_hull_meV_per_atom": 78, "cohesive_energy_eV_per_atom": 3.24, "band_gap_eV": 0.29, "gap_is_direct": false, "least_direct_gap_eV": 0.31, "density_g_per_cm3": 3.88, "volume_Å3_per_atom": 25.66, "magnetic_order": "antiferromagnetic", "kind_of_order_is_decided_in_this_method": true, "net_moment_μB_per_formula_unit": 0.0, "formation_energy_with_spin_orbit_eV_per_atom": -1.301, "band_gap_with_spin_orbit_eV": 0.29, "dimensions_of_bonding": 3, "is_polar": false, "nearest_neighbours_Å": {"Re–Cl": 2.35, "Tl–Cl": 2.66, "Na–Cl": 2.69}, "neighbours": {"Na": "6 Cl (2 at 2.69, 2 at 2.78 and 2 at 2.82 Å) [NaCl₆ octahedron, angles 73 to 99°]", "Tl": "6 Cl (2 at 2.66 and 4 at 2.95 Å)", "Re": "6 Cl (4 at 2.35 and 2 at 2.36 Å) [ReCl₆ octahedron]", "Cl1": "1 Tl at 2.66 Å and 2 Na at 2.69 Å", "Cl2": "1 Re at 2.36 Å and 2 Na at 2.78 Å", "Cl3": "1 Re at 2.35 Å, 1 Na at 2.82 Å and 1 Tl at 2.95 Å"}, "shortest_distances_of_other_pairs_Å": {"Na–Na": 3.98}, "lowest_mixture_of_other_formulas": [{"formula": "Na2ReCl6", "space_group": "P2_1/c", "share_of_atoms": 0.562, "formation_energy_eV_per_atom": -1.499, "structure_is_from": "Alexandria"}, {"formula": "Tl2ReCl6", "space_group": "Fm-3m", "share_of_atoms": 0.188, "formation_energy_eV_per_atom": -1.159, "structure_is_from": "Alexandria"}, {"formula": "Na3TlCl6", "space_group": "P-31c", "share_of_atoms": 0.139, "formation_energy_eV_per_atom": -1.665, "structure_is_by_analogy": true}, {"formula": "TlCl3", "space_group": "C2/m", "share_of_atoms": 0.111, "formation_energy_eV_per_atom": -0.939, "structure_is_from": "the Materials Project"}], "energy_above_that_mixture_meV_per_atom": 78}, "notes_on_the_results": {"notes": ["Through its 6 Cl, Na shares edges with 2 Na, and corners with 4 Tl and 4 Re. Through its 6 Cl, Tl shares edges with 2 Re, and corners with 8 Na. Through its 6 Cl, Re shares edges with 2 Tl, and corners with 8 Na.", "Spin–orbit coupling changes the gap by at most a third, and on average narrows the direct gaps by under a third of the least one, so the bands are taken not to be inverted by it."], "on_the_method": {"known_error": "On compounds with a large volume per atom in our tests, it missed measured formation enthalpies by 0.06 eV per atom and volumes by 1.7% on average. Its competing phases and elements may have used any of our builds. Put on one zero, their energies agreed within 0.13 meV per atom in nine of ten, but about one magnetic run in fifty ended in another state."}}, "run_times": {"relaxation_and_ground_state": ["The learned potential PET-MAD, first guess at the structure, which DFT may not use (12 atoms): 14 s on 4 vCPUs (AMD EPYC).", "Our DFT code, r²SCAN+rVV10 single point, 2 runs (12 atoms): 8 s (96 k-points, light settings) and 12 s (36 k-points, spin-polarised) on 4 vCPUs (AMD EPYC).", "Our DFT code, r²SCAN+rVV10 single point, 13 runs (spin-polarised): from 5 s (12 atoms, 96 k-points, light settings) to 12 s (24 atoms, 72 k-points) on 16 vCPUs (AMD EPYC), summing to 98 s.", "Our DFT code, r²SCAN+rVV10 relaxation, 2 runs (spin-polarised): 15 s (12 atoms, 126 k-points, 7 steps) and 22 s (24 atoms, 72 k-points, 6 steps) on 16 vCPUs (AMD EPYC).", "Our DFT code, r²SCAN+rVV10 single point with band energies, 4 runs (24 atoms, spin-polarised): from 9 s (24 k-points, bands at 12 k-points) to 31 s (72 k-points, bands at 98 k-points) on 16 vCPUs (AMD EPYC), summing to 76 s.", "Our DFT code, r²SCAN+rVV10+SOC single point with band energies, 2 runs (24 atoms, 24 k-points): 26 s (bands at 12 k-points) and 27 s (with a search for the band edges over many further k-points) on 16 vCPUs (AMD EPYC).", "Together these used 73 vCPU-minutes."]}}